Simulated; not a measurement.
{"property": "adsorption energy beyond DFT", "adsorbate": "MeNH2", "adsorbate_name": "methylamine", "adsorbate_formula": "CH5N", "surface": "bare anatase TiO₂(101)", "series": ["Adsorption of ammonia and the methylamines on bare anatase TiO₂(101), changing the number of methyl groups", "Adsorption of ammonia and the primary amines, RNH2, on bare anatase TiO₂(101), changing the group R", "Adsorption of MeNH2 on bare oxides, changing the oxide"], "definition": "The energy of the slab with one adsorbate, less those of the relaxed clean slab and the free adsorbate, so that a negative one means binding. It has no zero-point, thermal or spin–orbit term.", "slab": "The slab was cut from the bulk crystal, with 4 corrugated layers, of which the lowest is held. Its back is bare and relaxed. Its cell has 96 O and 48 Ti, and one adsorbate on one side, which is 0.86 per nm².", "structures": "A value beyond DFT is from single points on r²SCAN+rVV10's lattice and structures, and not at its own minimum. The structure with the adsorbate is the lowest found in which it stays whole, from poses that learned potentials proposed. Its N is bonded to 1 Ti of the surface.", "methods": {"RPA": "Exact exchange and the RPA's correlation on PBEsol's orbitals, with PAW, cutoffs of 570 eV for the orbitals and 200 eV for the response, and the DFT code's own corrections for that cutoff and for the mesh. It takes the whole slab, without spin, in a cell 28 Å high, with the Γ point, and the free adsorbate in a box. rSE adds renormalised single excitations.", "the functionals": "Plane-wave PAW DFT, with a dipole correction and Gaussian smearing of 0.01 eV, extrapolated to none. r²SCAN+rVV10 relaxed the slabs at a cutoff of 570 eV with the Γ point. rev-vdW-DF2, RPBE-D3, HSE06-D3 and ωB97M-V are self-consistent single points on those structures, at 510 eV (570 for ωB97M-V). D3 is the dftd3 library's, with zero damping for RPBE and Becke–Johnson damping for HSE06. The free adsorbate is in a box, at Γ. The DFT code's cutoffs are the middle of a smooth edge, and its single points have its search for lower electronic states. The slab's runs have no spin, and that with the adsorbate was tested for a magnetic state."}, "known_errors": {"beyond DFT": "Against 13 measured energies of small molecules on bare TiO₂, RPA+rSE erred by 0.23 eV (29%) on average, nearly all by binding too strongly, which missed our marks; RPA erred by 0.06 eV (8%) on average, which met our marks; r²SCAN+rVV10 erred by 0.14 eV (18%) in the same cases. rSE can overshoot in bonds to a metal with an empty d shell. In 76 adsorptions on covalent faces, mostly weak ones (with a median of 0.4 eV), correcting a cluster to CCSD(T) moved RPA+rSE by 0.03 eV (6%) on average, and the RPA alone lay 0.09 eV (17%) from the result. In tests of convergence alone, a finer mesh or a higher response cutoff moved the RPA by 0.01 eV (1%) on average.", "the functionals": "Against 25 measured energies of small molecules on bare MgO, TiO₂ and ZnO, r²SCAN+rVV10 passed our check. It missed them by 0.12 eV on average (20% of their mean), always binding too strongly, and changes between like cases by 0.08 eV (23%). The other methods' errors in the energies were 9% in rev-vdW-DF2, 17% in RPBE-D3, 24% in HSE06-D3 and 19% in ωB97M-V. In 76 adsorptions of molecules on silicon and, less often, its oxide and nitride, mostly weak ones, the mean differences from our values corrected to CCSD(T) were 8% (0.05 eV) for r²SCAN+rVV10, 10% for rev-vdW-DF2, 12% for ωB97M-V, 15% for RPBE-D3 and 17% for HSE06-D3. In 70 random cases, two searches that were at least as thorough as this one differed by over 0.05 eV in five (by up to 1.2 eV, or about 50%), and in a sixth only one of them found a minimum with the molecule whole. So a lower structure is missed in a few per cent or more. In 25 cases, 1.3 to 2 times the area moved the energy by 0.02 eV on average (1%), and 0.19 at most. In 27 cases on nine crystalline faces, a slab half as thick again moved it by 0.01 eV on average (1%) and 0.08 at most, but on rutile TiO₂(110) the thickness moved it by up to 0.3 eV (12%)."}, "adsorption_energy_eV": {"RPA+rSE": -1.59, "RPA": -1.35, "r²SCAN+rVV10": -1.47, "rev-vdW-DF2": -1.32, "RPBE-D3": -1.3, "HSE06-D3": -1.46, "ωB97M-V": -1.48}, "agreement": "All the methods agree on the sign.", "parts_of_RPA+rSE_eV": {"without_correlation": -0.79, "RPA_correlation": -0.56, "single_excitations": -0.24}, "structure": {"about": "In Å, from the slab's nearest atom, with z along the outward normal.", "cell_ang": [[11.325, 0.0, 0.0], [0.0, 10.247, 0.0], [0.0, 0.0, 30.0]], "adsorbate": ["C 1.11 -0.76 2.93", "N -0.08 -0.88 2.07", "H 0.90 -1.02 3.96", "H 1.89 -1.42 2.55", "H 1.47 0.27 2.88", "H -0.86 -0.40 2.49", "H -0.35 -1.86 1.98"], "nearest_atoms_of_the_slab": ["Ti 0.00 0.00 0.00", "O -1.86 -3.46 0.71", "O -1.92 -0.47 0.06", "O 1.90 -0.47 0.04", "O -0.01 -1.90 -0.73", "O 1.85 -3.46 0.71", "O 0.00 1.66 0.79", "Ti -1.90 -2.29 -0.74", "Ti 1.88 -2.30 -0.73", "O 3.76 1.63 0.73", "Ti 3.78 0.03 -0.16", "O 3.77 -1.93 -0.71"]}, "run_times": ["the RPA on PBEsol's orbitals, in the DFT code (151 atoms): 84 s on one H100.", "the RPA on PBEsol's orbitals, in the DFT code (144 atoms): 79 s on one H200.", "the RPA on PBEsol's orbitals, for the free adsorbate, in the DFT code (7 atoms): 20 s on one H200."]}